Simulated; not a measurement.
{"formula": "Ga2Al2Sb2O9", "space_group": "Pbam", "property": "large polarons", "method": {"name": "r²SCAN, by Fröhlich's model and Feynman's solution of it, from the band masses, the Born charges and the vibrations at Γ", "program": "dft", "known_error": "In our tests on six simple semiconductors and halides, the electrons' coupling lay within 20% of the value that follows from measurements in five (listed by Devreese, arXiv:cond-mat/0004497) and was half of it in CuCl (whose measured phonon we took from memory), and holes, edges of d or f bands and compounds of Pb, Bi or Po weren't tested."}, "notes": ["Spin–orbit coupling is left out. Where an edge is made of the levels of Sb, other than s levels, it can change that carrier's mass severalfold, and the other values change with the mass.", "Masses are in electron masses, at the polar phonons' energy from each band edge, and α is the Fröhlich coupling. The model leaves out short-range forces, which can trap a carrier whatever its α.", "Here k is in the reciprocal vectors of the cell that is given.", "The remaining notes are on the crystal's structure and ground state.", "The gap in r²SCAN is typically 20 to 30% too narrow, by our tests."], "structure": {"cell": {"a": 7.917, "b": 8.019, "c": 5.738}, "sites": [["Ga", "4g", 0.155, 0.3372, 0], ["Al", "4e", 0, 0, 0.2419], ["Sb", "4h", 0.1801, 0.6673, 0.5], ["O", "2c", 0, 0.5, 0], ["O", "4g", 0.1234, 0.904, 0], ["O", "4h", 0.1365, 0.919, 0.5], ["O", "8i", 0.1399, 0.1956, 0.2581]], "relaxed_in": "r²SCAN", "starting_structure": "a guess, made by putting other elements into another crystal's structure, and relaxing or resizing it with learned potentials"}, "values": {"electron_frohlich_coupling": 2.32, "electron_polaron_binding_meV": 146, "electron_polaron_mass_m_e": 1.1, "hole_frohlich_coupling": 5.31, "hole_polaron_binding_meV": 350, "hole_polaron_mass_m_e": null, "mean_longitudinal_polar_phonon_meV": 61}, "ground_state": {"method": "r²SCAN", "program": "dft", "energy_above_hull_meV_per_atom": 0, "magnetic_order": "none"}, "notes_on_the_results": {"notes": ["ε∞ is 3.95 and ε₀ is 13.9, and 1/ε∞ − 1/ε₀, as a mean over directions, is 0.181. The longitudinal polar modes that screen most lie between 21 and 99 meV. One mean stands for them only roughly.", "Electrons, at the zone-boundary point k = (0, 0, 0.5): the conductivity mass is 0.64, and α uses ⟨√m⟩² = 0.67. Summed over the polar modes, α is 2.32, and with a mean phonon of 61 meV the length √(ħ/2mω) is 9.6 Å. The polaron is bound by 146 meV, and its mass is 1.1.", "Holes, at Γ: the conductivity mass is 3.1, and α uses ⟨√m⟩² = 3.5. Summed over the polar modes, α is 5.31, and with a mean phonon of 61 meV the length √(ħ/2mω) is 4.2 Å. The polaron is bound by 350 meV, and its mass is 20. With the band's anisotropy, the coupling is taken to add to the polaron's mass as α = 5.92 would in a round band. The polaron's mass counts as no value, since at so strong a coupling it rises steeply with any error in α, and the carrier may trap itself. Another valley at a point near k = (0, 0.38, 0.5), 0.06 eV further from the gap, is left out."]}, "run_times": {"this_property": ["r²SCAN DFPT Γ-point phonons, permittivity and Born charges with their ground state (30 atoms, 24 k-points, further k-points of its own for the field's response): 78 s on 16 vCPUs (AMD EPYC).", "r²SCAN single point with band energies, 4 runs (30 atoms, 24 k-points): from 8 s (bands at 17 k-points) to 16 s (bands at 56 k-points) on 16 vCPUs, summing to 48 s.", "r²SCAN single point with band energies (30 atoms, 24 k-points, bands at 12 k-points): 15 s on 4 vCPUs (AMD EPYC).", "Together these used 35 vCPU-minutes."]}}